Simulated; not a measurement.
{"material": "amorphous Ti₇₉La₁₃Nb₈ oxide", "family": "optical oxide films and glasses", "design": {"base": "Ti", "second": "Nb", "second_percent": 8, "third": "La", "third_percent": 13, "fourth": null, "fourth_percent": 0}, "nominal_atomic_percent": {"La": 4.37, "Nb": 2.69, "O": 66.39, "Ti": 26.55}, "method": "One cell of this glass, which learned potentials quenched from the melt and DFT then relaxed. One cell's values scatter about the glass's. Springs kept the hot anions from pairing. So fast a quench leaves more disorder than a real glass has, and the composition may really crystallise or unmix. VASP then calculated the cells in r²SCAN+rVV10 at one k-point, without spin. A learned potential proposes how the ions follow a strain or a field, and directions in which it slides are pinned. That can leave one cell's modulus a fifth too high. The moduli are Voigt's averages, an upper bound. Neighbours are counted within 1.32 times the cation's usual distance to its three nearest anions, and their means are over the cations. The mean bond length averages each kind of bond's median. The formation energy is from the elements' crystals and molecules, with no correction. The electrons' responses are plain r²SCAN's. The spectrum is of independent electrons on a finer mesh, with the empty bands raised by HSE06's shift. Tauc's line is fitted where α is 30,000 to 200,000 per cm, and no gap is given where it ends well below the cells' lowest transitions. The index is at 633 nm, from ε∞ in a finite field, with that spectrum's dispersion.", "check_against_measurements": {"summary": "Against measurements on dense films and bulk glasses of oxides and oxynitrides, this method's mean error, and its root-mean-square error in a change, were: density 1% low and 5% (45 cases); Young's modulus 18% low and 21% (29 cases); index 1% high and 3% (34 cases); dielectric constant κ 3% low and 37% (76 cases); Tauc gap 13% low and 23% (31 cases, and 1 with no value). Over amorphous materials of all sorts, they were 1% high and 2% for 50 bond lengths, and 1% high and 13% for 53 coordination numbers. No formation energy or thermal conductivity was compared.", "properties": {"density": {"bar": "met", "least_change_taken_as_resolved": "12%"}, "Young's modulus": {"bar": "missed, with an error in a change of 21% (23% among films), against a bar of 11% and 64% for predicting no change", "least_change_taken_as_resolved": "26%"}, "refractive index": {"bar": "missed, with an error in a change of 4.1% among films, against a bar of 3.5% and 19% for predicting no change", "least_change_taken_as_resolved": "7%"}, "dielectric constant κ": {"bar": "missed, with an error in a change of 37% (45% among films), against a bar of 15% and 90% for predicting no change", "least_change_taken_as_resolved": "57%"}, "Tauc gap": {"bar": "missed, with an error in a change of 23%, against a bar of 9% and 39% for predicting no change", "least_change_taken_as_resolved": "26%"}, "mean bond length": {"bar": "missed, with an error in a change of 2.7% among films, against a bar of 2% and 22% for predicting no change", "least_change_taken_as_resolved": "4%"}, "mean coordination number": {"bar": "missed, with an error in a change of 13% (15% among films), against a bar of 10% and 69% for predicting no change", "least_change_taken_as_resolved": "17%"}}}, "atoms_in_the_cell": {"La": 5, "Nb": 3, "O": 67, "Ti": 26}, "density_g_per_cm3": 4.416, "youngs_modulus_gpa": 118.199, "mean_coordination": 6.0, "mean_bond_length_angstrom": 2.056, "formation_energy_ev_per_atom": -3.348, "bulk_modulus_gpa": 105.03, "shear_modulus_gpa": 45.03, "failures": [], "structure_from_the_learned_potential": {"cubic_cell_side_angstrom": 10.749, "positions_angstrom": {"La": [[7.292, 4.717, 1.328], [3.96, 9.955, 4.063], [10.628, 9.649, 10.201], [6.414, 5.489, 7.423], [6.776, 9.822, 1.454]], "Nb": [[4.731, 2.656, 10.074], [1.432, 7.621, 3.06], [4.198, 10.441, 9.674]], "O": [[1.777, 7.602, 6.895], [5.407, 3.603, 8.67], [8.583, 2.403, 1.989], [10.746, 3.53, 0.097], [10.386, 9.78, 5.373], [2.426, 3.078, 1.525], [7.681, 6.28, 5.051], [5.548, 5.794, 2.728], [1.696, 3.942, 5.003], [10.175, 1.023, 3.867], [10.222, 6.112, 6.218], [7.603, 9.53, 5.782], [7.741, 1.457, 4.525], [0.752, 10.293, 8.028], [3.363, 4.738, 3.048], [1.515, 9.339, 3.66], [7.678, 7.013, 2.43], [4.271, 8.321, 5.809], [8.615, 8.345, 0.272], [0.338, 1.045, 0.54], [2.047, 7.061, 9.585], [1.049, 1.602, 6.098], [9.242, 4.722, 2.924], [5.093, 0.843, 5.55], [3.476, 3.085, 6.806], [10.234, 7.805, 8.741], [2.97, 3.866, 10.015], [6.229, 10.008, 8.794], [4.88, 8.979, 0.109], [9.535, 6.017, 0.76], [6.17, 3.249, 5.865], [9.088, 3.713, 5.153], [3.352, 1.242, 10.677], [2.428, 10.301, 5.817], [7.315, 5.811, 9.911], [0.392, 3.276, 2.886], [6.934, 1.573, 7.662], [5.585, 0.59, 2.811], [3.04, 7.964, 1.981], [9.928, 5.438, 8.956], [4.33, 1.225, 8.43], [5.753, 8.63, 3.348], [2.494, 9.579, 10.402], [8.175, 3.17, 10.31], [1.43, 1.905, 8.878], [6.438, 3.509, 3.312], [7.649, 7.458, 8.043], [3.952, 6.111, 0.05], [8.414, 0.328, 0.203], [9.478, 1.614, 9.084], [10.633, 3.235, 7.54], [1.497, 5.704, 1.602], [3.703, 9.439, 8.19], [5.913, 1.084, 10.435], [5.048, 3.719, 0.844], [8.11, 3.897, 7.582], [4.166, 2.742, 4.074], [5.011, 5.817, 5.279], [2.373, 6.799, 4.44], [9.213, 1.136, 6.46], [8.663, 10.091, 8.456], [2.191, 1.149, 3.595], [0.282, 8.336, 1.452], [8.723, 9.435, 3.0], [1.7, 5.074, 7.772], [10.325, 6.965, 3.518], [4.151, 6.227, 7.788]], "Ti": [[9.385, 3.69, 8.853], [4.982, 4.443, 3.997], [3.259, 7.963, 0.213], [9.308, 5.63, 4.703], [10.717, 4.76, 1.533], [3.47, 6.847, 6.002], [2.136, 9.371, 7.267], [8.772, 6.806, 9.8], [4.998, 2.08, 6.91], [9.358, 1.915, 0.408], [2.319, 2.982, 3.436], [0.941, 0.281, 4.705], [1.613, 2.206, 10.581], [6.409, 7.026, 3.727], [7.415, 9.159, 7.58], [8.859, 10.402, 4.734], [1.693, 3.405, 6.674], [9.494, 2.762, 3.543], [10.7, 1.253, 7.619], [3.327, 4.705, 1.22], [7.504, 0.701, 9.184], [3.0, 5.633, 9.078], [7.986, 2.503, 6.26], [5.935, 1.82, 4.052], [9.335, 7.896, 2.042], [0.337, 6.53, 7.747]]}}, "structure_relaxed_by_dft": {"cubic_cell_side_angstrom": 10.735, "positions_angstrom": {"La": [[7.282, 4.714, 1.334], [3.964, 9.942, 4.042], [10.619, 9.639, 10.212], [6.401, 5.502, 7.421], [6.765, 9.777, 1.435]], "Nb": [[4.723, 2.642, 10.06], [1.444, 7.584, 3.048], [4.165, 10.416, 9.66]], "O": [[1.783, 7.585, 6.896], [5.392, 3.586, 8.646], [8.565, 2.401, 1.979], [10.734, 3.543, 0.098], [10.375, 9.754, 5.361], [2.409, 3.091, 1.516], [7.662, 6.273, 5.054], [5.521, 5.787, 2.724], [1.683, 3.927, 5.01], [10.173, 1.035, 3.875], [10.209, 6.108, 6.215], [7.586, 9.526, 5.76], [7.746, 1.482, 4.51], [0.757, 10.303, 8.036], [3.355, 4.718, 3.05], [1.524, 9.321, 3.648], [7.665, 7.002, 2.423], [4.309, 8.303, 5.795], [8.615, 8.337, 0.283], [0.336, 1.06, 0.514], [2.023, 7.036, 9.577], [1.048, 1.579, 6.098], [9.224, 4.713, 2.926], [5.104, 0.843, 5.533], [3.467, 3.075, 6.79], [10.229, 7.805, 8.737], [2.97, 3.864, 10.011], [6.233, 9.987, 8.767], [4.873, 8.952, 0.091], [9.538, 6.016, 0.762], [6.171, 3.247, 5.851], [9.07, 3.72, 5.154], [3.329, 1.25, 10.658], [2.43, 10.282, 5.811], [7.306, 5.824, 9.906], [0.387, 3.277, 2.891], [6.926, 1.585, 7.655], [5.586, 0.582, 2.796], [3.055, 7.946, 1.975], [9.928, 5.436, 8.947], [4.316, 1.208, 8.411], [5.742, 8.611, 3.311], [2.493, 9.563, 10.383], [8.159, 3.184, 10.301], [1.439, 1.961, 8.833], [6.435, 3.503, 3.311], [7.664, 7.448, 8.023], [3.952, 6.102, 0.048], [8.394, 0.331, 0.19], [9.464, 1.629, 9.077], [10.582, 3.219, 7.508], [1.496, 5.722, 1.63], [3.698, 9.411, 8.167], [5.888, 1.063, 10.426], [5.039, 3.71, 0.843], [8.091, 3.915, 7.577], [4.165, 2.735, 4.07], [4.997, 5.791, 5.288], [2.385, 6.788, 4.438], [9.186, 1.116, 6.437], [8.67, 10.09, 8.429], [2.195, 1.157, 3.591], [0.287, 8.326, 1.465], [8.714, 9.431, 2.991], [1.684, 5.049, 7.774], [10.319, 6.94, 3.514], [4.137, 6.226, 7.786]], "Ti": [[9.359, 3.695, 8.848], [4.983, 4.424, 4.002], [3.263, 7.923, 0.21], [9.293, 5.628, 4.705], [10.711, 4.755, 1.548], [3.481, 6.845, 6.0], [2.119, 9.361, 7.265], [8.779, 6.796, 9.8], [4.984, 2.079, 6.906], [9.342, 1.915, 0.402], [2.294, 2.994, 3.441], [0.955, 0.256, 4.677], [1.607, 2.233, 10.547], [6.396, 7.011, 3.718], [7.427, 9.144, 7.554], [8.855, 10.403, 4.729], [1.671, 3.372, 6.682], [9.449, 2.759, 3.547], [10.657, 1.242, 7.593], [3.339, 4.698, 1.228], [7.482, 0.678, 9.168], [2.983, 5.608, 9.059], [7.959, 2.511, 6.266], [5.927, 1.808, 4.04], [9.328, 7.886, 2.055], [0.345, 6.526, 7.748]]}}, "run_times": ["melt and quench on the learned potential PET-MAD-S 1.6 (with VASP's single points, to correct its pressure), 6 runs (98 to 104 atoms): 7,316 to 7,815 s each on 4 vCPUs (AMD EPYC).", "r²SCAN+rVV10 relaxation in VASP, 6 runs (98 to 104 atoms): 441 to 4,825 s each on 16 vCPUs (AMD EPYC, Intel Xeon).", "r²SCAN response to a field in VASP, 4 runs (98 to 104 atoms): 2,975 to 3,770 s each on 16 vCPUs (AMD EPYC).", "r²SCAN+rVV10 force constants in VASP, 4 runs (98 to 104 atoms): 729 to 1,603 s each on 16 vCPUs (AMD EPYC).", "r²SCAN+rVV10 elastic constants in VASP, 6 runs (98 to 104 atoms): 1,124 to 3,447 s each on 16 vCPUs (AMD EPYC).", "HSE06 levels in VASP, 4 runs (98 to 104 atoms): 361 to 482 s each on 16 vCPUs (AMD EPYC).", "r²SCAN optical spectrum in VASP, 4 runs (98 to 104 atoms): 788 to 1,406 s each on 16 vCPUs (AMD EPYC)."]}